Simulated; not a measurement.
{"molecule": "BMe(OH)2", "what": "The cross section and rate for the ionisation of dihydroxy(methyl)borane by electrons, with its polarisability, in the gas", "formula": "CH5BO2", "ligands": {"Me": "methyl", "OH": "hydroxo"}, "about": "Each species is calculated as one molecule in vacuum, in its lowest form found. Molecules are chosen to fill series, and some have never been made.", "series": ["The ions of MMe(OH)2, in the gas", "The ions of B(OH)2X, in the gas", "The ions of BMeX2, in the gas", "The ions of BMe₃₋ₙ(OH)ₙ, in the gas", "The ions of BMe(OH)ₙ, in the gas"], "method": {"structure": "The lowest form found of the neutral, a singlet, from starts that the learned potential OrbMol-v2 proposed. It was relaxed in ωB97X-D3(BJ), in PySCF.", "cross_section": "The binary-encounter-Bethe (BEB) model of Kim and Rudd (Phys. Rev. A 50, 3954), a formula with no fitted constant, on the binding and kinetic energies of Hartree–Fock orbitals from PySCF 2.15.1. Those are in def2-TZVP. The level with the largest share (57%) of the orbital that ωB97X-D3(BJ)'s ion lacks is moved to ωB97M-V's vertical ionisation energy, as is any that lies above that, and the others keep Hartree–Fock's energies, which are often too deep. The rates depend strongly on those levels, so they're rougher than the peak. It's the total over all the ions that a collision gives, but leaves out excitation followed by autoionisation. Orbitals of like energies are listed together.", "on_G₀W₀'s_levels": "The same sum, on ωB97X-D3(BJ)'s orbitals in that basis, with their binding energies from PySCF's G₀W₀ (density-fitted, by analytic continuation), and with no level moved. Each estimates a band of the photoelectron spectrum, without spin–orbit coupling, though beyond about 20 eV a real band often breaks up into satellites. Levels that DFT puts deeper than 40 eV only keep DFT's energies, and are marked so. A level's make-up is Löwdin's, in the free atoms' orbitals.", "dipole_and_polarisability": "ωB97M-V without its VV10 term, in PySCF, with all electrons in x2c-TZVPPall and diffuse functions. The polarisability is the electronic part alone, from the dipole in small static fields."}, "checks_against_measurements": ["On 13 measured peak cross sections of main-group molecules (etchants, CO2 and halides of Si, Ga, Ge and Sn), BEB on Hartree–Fock's levels is off by a mean of 1.54 Å² (20.6%), and it misses the limits that were set beforehand (20% in values, 50% in their differences, and 85% of those with the right sign). Its mean signed error is -9.8%, and its largest is 3.71 Å². Its differences between related molecules are 38% off, and 10 of the 11 that are clearly not zero have the right sign. On those 13, BEB on G₀W₀'s levels is off by 22.7%, and misses the limits too. On 7 more (alcohols, oxides of nitrogen and C2H2), which are too few to judge, the two are off by 12.5% and 20.6%, or 16.1% and 19.5% with a rough value for SiMe4.", "The rates, and the cross sections away from the peak, aren't checked.", "On 240 measured photoelectron bands up to 20 eV, of 50 small closed-shell molecules with no metal (matched in order), G₀W₀ is off by a mean of 0.24 eV (1.6%) and at most 1.0 eV, which passes the limit of 3% that was set beforehand. On 58 measured first bands of closed shells, many with heavy atoms, G₀W₀ is off by a mean of 0.15 eV (1.3%) and at most 0.5 eV, which passes the limit of 3% that was set beforehand. Radicals' aren't checked.", "On 16 measured polarisabilities (of hydrides, halides, three metallocenes and OsO4), ωB97M-V is off by a mean of 0.31 Å³ (3.6%), which passes the limit of 6% that was set beforehand, as do its trends. It had no case like this one, so this counts as unchecked."], "vertical_ionisation_energy_eV": {"ωB97M-V": 11.84, "PBE0-D3(BJ)": 11.6, "r²SCAN-D4": 11.34, "B2GP-PLYP-D3(BJ)": 11.99, "CCSD(T)": 12.11}, "Hartree–Fock_orbitals_[binding_eV,kinetic_eV,electrons]": [[13.1, 42.5, 2, "moved to the ionisation energy"], [13.6, 61.6, 2], [14.5, 37.2, 2], [14.6, 33.1, 2], [15.2, 60.8, 2], [15.9, 40.6, 2], [16.8, 50.0, 2], [19.6, 49.8, 2], [20.6, 52.5, 2], [25.8, 34.1, 2], [36.4, 74.3, 2], [37.5, 70.2, 2], [207.7, 296.6, 2], [304.7, 435.8, 2], [559.5, 794.3, 4]], "BEB_cross_section_Å²": {"12 eV": 0.0111, "15 eV": 0.347, "20 eV": 1.81, "30 eV": 4.4, "50 eV": 6.86, "70 eV": 7.64, "100 eV": 7.74, "200 eV": 6.49, "500 eV": 3.97, "1000 eV": 2.45}, "its_peak": {"eV": 88, "Å²": 7.78}, "BEB_rate_coefficient_for_Maxwellian_electrons_m³_per_s": {"kT = 2 eV": {"value": 5.7e-17, "with_the_methods'_highest_and_lowest_ionisation_energies": [5.2e-17, 6.8e-17]}, "kT = 3 eV": {"value": 7e-16, "with_the_methods'_highest_and_lowest_ionisation_energies": [6.7e-16, 7.8e-16]}, "kT = 5 eV": {"value": 6.3e-15, "with_the_methods'_highest_and_lowest_ionisation_energies": [6.2e-15, 6.7e-15]}, "kT = 10 eV": {"value": 4.2e-14, "with_the_methods'_highest_and_lowest_ionisation_energies": [4.1e-14, 4.3e-14]}}, "on_G₀W₀'s_levels": {"G₀W₀_levels_[binding_eV,kinetic_eV,electrons,make-up]": [[12.2, 46.6, 2, "42% C 2p, 35% O 2p"], [12.2, 63.4, 2, "99% O 2p"], [13.5, 43.8, 2, "50% O 2p, 25% C 2p"], [13.6, 60.6, 2, "73% O 2p"], [14.0, 37.4, 2, "42% C 2p, 27% H 1s"], [14.9, 33.9, 2, "33% C 2p, 31% O 2p"], [15.4, 46.0, 2, "48% O 2p, 25% C 2p"], [18.4, 50.9, 2, "66% O 2p"], [19.3, 53.4, 2, "69% O 2p"], [23.0, 34.9, 2, "48% C 2s, 32% H 1s"], [31.7, 75.0, 2, "71% O 2s"], [32.6, 70.6, 2, "67% O 2s"], [187.2, 296.1, 2, "99% B 1s", "DFT's"], [278.8, 435.4, 2, "99% C 1s", "DFT's"], [523.1, 793.8, 4, "100% O 1s", "DFT's"]], "BEB_cross_section_Å²": {"15 eV": 0.534, "20 eV": 2.29, "30 eV": 5.13, "50 eV": 7.75, "70 eV": 8.53, "100 eV": 8.58, "200 eV": 7.13, "500 eV": 4.34, "1000 eV": 2.67}, "its_peak": {"eV": 85, "Å²": 8.65}, "BEB_rate_coefficient_for_Maxwellian_electrons_m³_per_s": {"kT = 2 eV": 7.5e-17, "kT = 3 eV": 9e-16, "kT = 5 eV": 7.8e-15, "kT = 10 eV": 4.9e-14}, "agreement": "Its first level, at 12.21 eV, is 3% above ωB97M-V's vertical ionisation energy. Its peak is 11% above that on Hartree–Fock's levels, and its rate at kT = 3 eV is 29% above theirs."}, "in_ωB97M-V": {"dipole_moment_D": 1.49, "mean_polarisability_Å³": 5.44}, "atoms_in_ωB97X-D3(BJ)_Å": "B 0.000 0.000 0.000; C -0.958 -1.243 -0.154; H -1.846 -1.137 0.478; H -1.288 -1.377 -1.185; H -0.455 -2.163 0.163; O 0.513 0.408 1.213; H 0.230 -0.138 1.949; O 0.361 0.726 -1.101; H 0.948 1.454 -0.873", "run_times": ["ωB97X-D3(BJ) relaxations of a neutral species, with its vibrations, and its single points in four functionals and with spin–orbit coupling, and its ions at that structure, its Hartree–Fock orbitals and its dipole in small fields, in PySCF (9 atoms): 242 s on 4 vCPUs (AMD EPYC).", "ωB97X-D3(BJ) single points of a neutral and its cation, with the neutral's Hartree–Fock orbitals and G0W0 levels, in PySCF (9 atoms): 24 s on 4 vCPUs (AMD EPYC)."]}